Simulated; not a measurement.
{"formula": "CsLaO2", "space_group": "P6_3/mmc", "property": "spin–orbit splittings at the band edges", "method": {"name": "r²SCAN with spin–orbit coupling", "program": "dft", "known_error": "In our tests on 11 semiconductors with no atom heavier than tellurium, r²SCAN's split-off energies were typically 5% under the measured ones (in Carrier and Wei, arXiv:cond-mat/0403409), while its gaps are usually too narrow, and its spin splittings have had only one test against measurement (Sakano et al., arXiv:1205.3005)."}, "notes": ["The bands, and so the gap, were made self-consistent with spin–orbit coupling, with no atom moved.", "The crystal has an inversion, which with time reversal keeps every level twofold, so no band's spins are split.", "The remaining notes are on the crystal's structure and ground state.", "The gap in r²SCAN is typically 20 to 30% too narrow, by our tests."], "values": {"r²SCAN_gap_without_the_coupling_eV": 3.36, "r²SCAN_gap_with_the_coupling_eV": 3.33, "valence_top_at": "M", "conduction_bottom_at": "M", "valence_spin_splitting_meV": 0, "valence_spin_splitting_coefficient_α_eV_Å": 0, "conduction_spin_splitting_meV": 0, "conduction_spin_splitting_coefficient_α_eV_Å": 0}, "structure": {"cell": {"a": 3.768, "c": 13.761}, "sites": [["Cs", "2c", "1/3", "2/3", 0.25], ["La", "2a", 0, 0, 0], ["O", "4f", "1/3", "2/3", 0.5856]], "relaxed_in": "r²SCAN", "starting_structure": "a calculated one from the Materials Project"}, "ground_state": {"method": "r²SCAN", "program": "dft", "energy_above_hull_meV_per_atom": 0, "magnetic_order": "none"}, "notes_on_the_results": {"notes": ["Without the coupling, neither edge is a threefold level that lies clear of the other bands, so no split-off energy is given."]}, "run_times": {"this_property": ["r²SCAN+SOC single point with band energies (8 atoms, 72 k-points, with a search for the band edges over many further k-points): 7 s on 16 vCPUs (Intel Xeon)."]}}